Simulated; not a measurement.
{"subject": "A step of wet etching: the Si–Si bond of Si(OH)₃–SiH₂F, attacked in water by OH⁻, with 3 further water molecules", "context": "The cluster is a free molecule that stands for one site of silicon, with no lattice to hold it. The etchant is met in TMAH, KOH and ammonia baths. Clusters and etchants are crossed systematically, so this needn't be a workable etch, and one step's rate isn't a film's etch rate.", "cluster_smiles": "O[Si:1](O)(O)[SiH2:2]F", "etchant_smiles": "[OH-:3]", "numbered_atoms": "1 is the centre, 2 leaves it, and 3 or an atom like it attacks. Protons on N, O, S and halogens are free to move, so the names are of the starting forms.", "total_charge": -1, "method": {"search": "A learned potential (OrbMol-v2), with a correction for the solvent that we fitted to DFT, searched at random for the complexes, intermediates and saddles, with protons passing directly or by way of the other molecules. It kept only paths on which the named etchant breaks the named bond, though a water may bind the centre too, and which leave the cluster's other bonds whole. So an attack by another of the molecules, on another bond or on a capping group may be faster. Most of that search ran on a quicker network that we taught to copy the potential, which then refined the lowest. All structures are closed shells, so no path by way of radicals, or of the solid's own electrons and holes, was searched.", "structures_and_vibrations": "B3LYP-D4 in PySCF, in a C-PCM continuum of water with SMD's radii (but at least 2 Å for metals), then converged the lowest candidates, followed each saddle downhill to both its ends by relaxations in short steps, and gave the vibrations, by differences of its forces. Its basis is def2-SVP on H to F, and def2-TZVP on heavier atoms without the main groups' f functions, with diffuse functions on N, chalcogens and halogens. Every structure, vibration and energy here is from DFT or beyond. ", "energies": "Final energies are single points by PySCF, in the def2-TZVPD basis with density fitting, in SMD's continuum of water at 25 °C, with SMD18's radii for Br and I and at least 2 Å for each metal. Elements past Kr have def2's scalar-relativistic core potentials, and there is no other relativity, no spin–orbit coupling and no counterpoise correction. The second continuum is C-PCM, with 1.2 times the van der Waals radii (1.32 Å for H, and at least 2.4 Å for metals) and no surface tensions. The values in a vacuum are on the same structures. There most ions with two or more negative charges don't bind their last electrons, which only the basis holds in. CCSD(T) is a composite estimate of its basis limit in a vacuum, with ωB97M-V's solvation energy added: Hartree–Fock in quadruple zeta, MP2's correlation extrapolated from triple and quadruple zeta (both by PySCF), and Psi4's DLPNO-CCSD(T) less its local MP2 in triple zeta, with its normal cut-offs, but for a tight one on pairs and looser ones on triples. The bases are jun-cc-pV(n+d)Z for H, B to F and Al to Cl, cc-pwCVnZ for the d block, and aug-cc-pwCVnZ less its highest diffuse shell for the heavier p block, with core potentials from Cu on. The d block's outer cores and the heavier p block's d shells are correlated, and other cores are frozen. On 14 small reactions of ours, the local approximation was 0.014 eV (0.6% of their mean size) from canonical CCSD(T) on average, and at most 0.04 eV (3%), and bound every complex a little too weakly.", "charges_and_bond_orders": "Charges, Wiberg's bond orders (both in intrinsic atomic orbitals) and frontier levels are ωB97M-V's in SMD. Atoms are numbered by their lines in that point's own structure, and angles are in degrees.", "free_energies": "A free energy adds to each method's energy the zero-point and thermal terms of a rigid rotor and harmonic oscillator, with Grimme's free-rotor entropy for soft modes, at 1 mol/L. Each state is the lowest arrangement that was found for it, with no symmetry number or entropy of conformers, so values are for one bond. Changes of conformer and of hydrogen bonds, the moves of protons away from an intermediate's centre or within the reactants' and products' complexes, and a metal's uptake of water are all taken to be fast.", "barriers_and_rates": "The barrier is the largest rise in free energy along the path, from the separate reactants, their complex, or any intermediate that is reached before that rise's top. B3LYP-D4, with estimated thermal terms, judges which minima off the path are so reached. But where such a minimum seemed deep enough to raise the barrier, and its way in lay within about 30 kJ/mol of that top, ωB97M-V at 25 °C settles it for all methods. Every method's barrier is along the path that is lowest by ωB97M-V, which needn't be its own lowest. Rates are Eyring's, with no tunnelling or recrossing. The continuum is that of pure water at 25 °C at every temperature, which is a rough stand-in for a hot or concentrated bath, and its own entropy is counted in the energy. Bringing molecules together costs a gas's entropy here, so a barrier from the separate reactants probably grows too fast with temperature, by roughly 15 kJ/mol in 100 K, and these rates give no reliable activation energy."}, "known_errors": "These calculations missed their check against measurements, in every method. On 31 measured rates of molecules in water, ωB97M-V's barriers are 13 kJ/mol (17%) off on average, which is over a hundredfold in rate. It orders 49 of 53 clearly different pairs of molecules' rates rightly, but its differences are about as far off as the measured ones are large. Against 19 etch rates of Si, Ge and their compounds, each taken as one site's barrier, it's 27 kJ/mol (30%) off, and orders only 16 of 21 clear pairs rightly, so it doesn't predict selectivities. Its 22 activation energies are 30 kJ/mol (51%) too low on average. No molecule tested an oxidation, fluoride's attack on Si, or any bond of Si or Ge but Si–O, and nothing tested HfO₂, ZrO₂, a low-k film or any III–V compound but AlN. For Si–Si and Si–H bonds, ωB97M-V's barriers are 4 kJ/mol (5%) off on average against five etch rates of silicon, in baths with no oxidant. Water's own path also runs in such a bath, so a barrier above water's doesn't mean that this etchant slows the step. In our own tests, three new searches in place of the one, with an earlier and less thorough way of following them up, moved 102 barriers by 4 kJ/mol (6%) on average, 13 of them by over 10, and by at most 26. Converging and vibrating the structures again in a triple-zeta basis on every atom moved 21 smaller cases' barriers by 1.2 kJ/mol (1.4%) on average, and by at most 4. The forces leave out the grid's response. Adding it, on a finer grid, moved 34 structures' free energies by 0.3 kJ/mol on average (0.4% of a typical barrier), and by at most 3.", "separate_reactants": {"about": "The zero of every level is the cluster alone at 1 mol/L, and the etchant together with its waters at 1 mol/L, each in the continuum.", "cluster": {"centre": "Si2", "centre's_charge": 1.54, "centre's_neighbours": [{"atoms": "Si2–Si5", "group": "SiH₂(F), which leaves", "length_ang": 2.346, "bond_order": 0.87, "charge": 0.83}, {"atoms": "Si2–O1", "group": "OH", "length_ang": 1.644, "bond_order": 0.74, "charge": -0.91, "hydrogen_bonds_accepted": 0, "angle_from_the_leaving_atom": 114}, {"atoms": "Si2–O3", "group": "OH", "length_ang": 1.644, "bond_order": 0.74, "charge": -0.91, "hydrogen_bonds_accepted": 0, "angle_from_the_leaving_atom": 113}, {"atoms": "Si2–O4", "group": "OH", "length_ang": 1.642, "bond_order": 0.76, "charge": -0.91, "hydrogen_bonds_accepted": 0, "angle_from_the_leaving_atom": 103}], "highest_filled_eV": -10.159, "lowest_empty_eV": 0.676}, "etchant_with_its_waters": {"molecules": "OH⁻ + 3 H₂O", "highest_filled_eV": -9.85}}, "mechanism": "associative: the centre takes a new group, and the bond breaks afterwards", "lowest_path_found": [{"point": "the reactants' complex", "molecules": "Si₂H₄O₃F⁻ + 4 H₂O", "free_energy_at_25_C_kJ_per_mol": {"ωB97M-V": -19.6, "PBE0-D3(BJ)": -22.8, "r²SCAN-D4": -26.3, "LC-ωPBE-D3(BJ)": -13.4, "CCSD(T)": -19.7, "ωB97M-V in C-PCM": -25.8}, "energy_without_thermal_terms_by_ωB97M-V_kJ_per_mol": -93.2, "centre": "Si2", "centre's_charge": 1.53, "centre's_neighbours": [{"atoms": "Si2–Si5", "group": "SiH₂(F), which leaves", "length_ang": 2.352, "bond_order": 0.81, "charge": 0.73}, {"atoms": "Si2–O1", "group": "OH", "length_ang": 1.658, "bond_order": 0.72, "charge": -0.95, "hydrogen_bonds_accepted": 0, "angle_from_the_leaving_atom": 109}, {"atoms": "Si2–O3", "group": "OH", "length_ang": 1.658, "bond_order": 0.72, "charge": -0.95, "hydrogen_bonds_accepted": 0, "angle_from_the_leaving_atom": 109}, {"atoms": "Si2–O4", "group": "O", "length_ang": 1.595, "bond_order": 0.93, "charge": -1.08, "hydrogen_bonds_accepted": 2, "angle_from_the_leaving_atom": 106}]}, {"point": "saddle 1", "what": "Between the two ends of its descents, Si2–O7 forms and H12 moves from O7 to O3.", "unstable_mode_per_cm": "104i", "that_mode_mostly_changes": ["Si2–O7"], "free_energy_at_25_C_kJ_per_mol": {"ωB97M-V": 25.4, "PBE0-D3(BJ)": 30.6, "r²SCAN-D4": 21.2, "LC-ωPBE-D3(BJ)": 35.2, "CCSD(T)": 31.9, "ωB97M-V in C-PCM": 21.1}, "energy_without_thermal_terms_by_ωB97M-V_kJ_per_mol": -55.2, "centre": "Si2", "centre's_charge": 1.51, "centre's_neighbours": [{"atoms": "Si2–Si5", "group": "SiH₂(F), which leaves", "length_ang": 2.326, "bond_order": 0.86, "charge": 0.81}, {"atoms": "Si2–O1", "group": "OH", "length_ang": 1.646, "bond_order": 0.75, "charge": -0.93, "hydrogen_bonds_accepted": 0, "angle_from_the_leaving_atom": 116}, {"atoms": "Si2–O3", "group": "OH", "length_ang": 1.665, "bond_order": 0.71, "charge": -0.92, "hydrogen_bonds_accepted": 0, "angle_from_the_leaving_atom": 118}, {"atoms": "Si2–O4", "group": "OH", "length_ang": 1.68, "bond_order": 0.68, "charge": -0.94, "hydrogen_bonds_accepted": 0, "angle_from_the_leaving_atom": 101}, {"atoms": "Si2–O7", "group": "OH", "length_ang": 2.472, "bond_order": 0.16, "charge": -0.91, "hydrogen_bonds_accepted": 2, "angle_from_the_leaving_atom": 73}]}, {"point": "intermediate 1", "what": "an adduct", "molecules": "Si₂H₆O₄F⁻ + 3 H₂O", "free_energy_at_25_C_kJ_per_mol": {"ωB97M-V": 0.2, "PBE0-D3(BJ)": 8.1, "r²SCAN-D4": 2.2, "LC-ωPBE-D3(BJ)": 10.1, "CCSD(T)": 3.5, "ωB97M-V in C-PCM": -5.4}, "energy_without_thermal_terms_by_ωB97M-V_kJ_per_mol": -85.3, "centre": "Si2", "centre's_charge": 1.52, "centre's_neighbours": [{"atoms": "Si2–Si5", "group": "SiH₂(F), which leaves", "length_ang": 2.344, "bond_order": 0.83, "charge": 0.74}, {"atoms": "Si2–O1", "group": "OH", "length_ang": 1.7, "bond_order": 0.66, "charge": -0.89, "hydrogen_bonds_accepted": 1, "angle_from_the_leaving_atom": 123}, {"atoms": "Si2–O3", "group": "OH", "length_ang": 1.701, "bond_order": 0.66, "charge": -0.88, "hydrogen_bonds_accepted": 1, "angle_from_the_leaving_atom": 118}, {"atoms": "Si2–O4", "group": "OH", "length_ang": 1.772, "bond_order": 0.57, "charge": -0.97, "hydrogen_bonds_accepted": 0, "angle_from_the_leaving_atom": 98}, {"atoms": "Si2–O7", "group": "OH", "length_ang": 1.806, "bond_order": 0.49, "charge": -0.9, "hydrogen_bonds_accepted": 1, "angle_from_the_leaving_atom": 82}]}, {"point": "saddle 2", "what": "Between the two ends of its descents, Si2–Si5 breaks.", "unstable_mode_per_cm": "149i", "that_mode_mostly_changes": ["Si2–Si5"], "free_energy_at_25_C_kJ_per_mol": {"ωB97M-V": 15.1, "PBE0-D3(BJ)": 27.2, "r²SCAN-D4": 26.1, "LC-ωPBE-D3(BJ)": 38.8, "CCSD(T)": 25.3, "ωB97M-V in C-PCM": 7.7}, "energy_without_thermal_terms_by_ωB97M-V_kJ_per_mol": -62.1, "centre": "Si2", "centre's_charge": 1.78, "centre's_neighbours": [{"atoms": "Si2–Si5", "group": "SiH₂(F), which leaves", "length_ang": 2.929, "bond_order": 0.36, "charge": 0.35}, {"atoms": "Si2–O1", "group": "OH", "length_ang": 1.643, "bond_order": 0.73, "charge": -0.92, "hydrogen_bonds_accepted": 0, "angle_from_the_leaving_atom": 72}, {"atoms": "Si2–O3", "group": "OH", "length_ang": 1.674, "bond_order": 0.68, "charge": -0.89, "hydrogen_bonds_accepted": 1, "angle_from_the_leaving_atom": 87}, {"atoms": "Si2–O4", "group": "OH", "length_ang": 1.698, "bond_order": 0.63, "charge": -0.89, "hydrogen_bonds_accepted": 1, "angle_from_the_leaving_atom": 171}, {"atoms": "Si2–O10", "group": "OH", "length_ang": 1.663, "bond_order": 0.72, "charge": -0.92, "hydrogen_bonds_accepted": 0, "angle_from_the_leaving_atom": 88}]}, {"point": "intermediate 2", "what": "an intermediate with the bond broken and a new group on the centre", "molecules": "SiH₄O₄ + SiH₂F⁻ + 3 H₂O", "free_energy_at_25_C_kJ_per_mol": {"ωB97M-V": -32.8, "PBE0-D3(BJ)": -21.8, "r²SCAN-D4": -27.6, "LC-ωPBE-D3(BJ)": -6.3, "CCSD(T)": -22.3, "ωB97M-V in C-PCM": -40.2}, "energy_without_thermal_terms_by_ωB97M-V_kJ_per_mol": -107.3, "centre": "Si2", "centre's_charge": 1.93, "centre's_neighbours": [{"atoms": "Si2–Si5", "group": "SiH₂(F), which leaves", "length_ang": 4.2, "bond_order": 0, "charge": 0.26}, {"atoms": "Si2–O1", "group": "OH", "length_ang": 1.644, "bond_order": 0.73, "charge": -0.93, "hydrogen_bonds_accepted": 1, "angle_from_the_leaving_atom": 45}, {"atoms": "Si2–O3", "group": "OH", "length_ang": 1.642, "bond_order": 0.74, "charge": -0.92, "hydrogen_bonds_accepted": 0, "angle_from_the_leaving_atom": 99}, {"atoms": "Si2–O4", "group": "OH", "length_ang": 1.63, "bond_order": 0.77, "charge": -0.94, "hydrogen_bonds_accepted": 0, "angle_from_the_leaving_atom": 151}, {"atoms": "Si2–O7", "group": "OH", "length_ang": 1.635, "bond_order": 0.76, "charge": -0.95, "hydrogen_bonds_accepted": 0, "angle_from_the_leaving_atom": 76}], "imaginary_modes_counted_as_real_per_cm": ["6i"]}, {"point": "saddle 3", "what": "Between the two ends of its descents, H11 moves from O1 to Si5.", "unstable_mode_per_cm": "1105i", "that_mode_mostly_changes": ["O1–H11", "Si5–H11"], "free_energy_at_25_C_kJ_per_mol": {"ωB97M-V": -27.3, "PBE0-D3(BJ)": -20.9, "r²SCAN-D4": -32.5, "LC-ωPBE-D3(BJ)": -5.7, "CCSD(T)": -16.8, "ωB97M-V in C-PCM": -33.2}, "energy_without_thermal_terms_by_ωB97M-V_kJ_per_mol": -93.7, "centre": "Si2", "centre's_charge": 1.91, "centre's_neighbours": [{"atoms": "Si2–Si5", "group": "SiH₂(F), which leaves", "length_ang": 4.034, "bond_order": 0, "charge": 0.48}, {"atoms": "Si2–O1", "group": "OH", "length_ang": 1.623, "bond_order": 0.81, "charge": -0.99, "hydrogen_bonds_accepted": 1, "angle_from_the_leaving_atom": 43}, {"atoms": "Si2–O3", "group": "OH", "length_ang": 1.65, "bond_order": 0.72, "charge": -0.92, "hydrogen_bonds_accepted": 0, "angle_from_the_leaving_atom": 99}, {"atoms": "Si2–O4", "group": "OH", "length_ang": 1.64, "bond_order": 0.75, "charge": -0.95, "hydrogen_bonds_accepted": 0, "angle_from_the_leaving_atom": 153}, {"atoms": "Si2–O7", "group": "OH", "length_ang": 1.647, "bond_order": 0.74, "charge": -0.95, "hydrogen_bonds_accepted": 0, "angle_from_the_leaving_atom": 78}], "other_changing_bonds": [{"atoms": "O1–H11", "length_ang": 1.196, "bond_order": 0.41}, {"atoms": "Si5–H11", "length_ang": 1.868, "bond_order": 0.5}]}, {"point": "the products' complex", "molecules": "SiH₃O₄⁻ + SiH₃F + 3 H₂O", "free_energy_at_25_C_kJ_per_mol": {"ωB97M-V": -140.1, "PBE0-D3(BJ)": -118.1, "r²SCAN-D4": -132.6, "LC-ωPBE-D3(BJ)": -123.4, "CCSD(T)": -134.1, "ωB97M-V in C-PCM": -140.8}, "energy_without_thermal_terms_by_ωB97M-V_kJ_per_mol": -208.7, "centre": "Si2", "centre's_charge": 1.88, "centre's_neighbours": [{"atoms": "Si2–Si5", "group": "SiH₃(F), which leaves", "length_ang": 3.667, "bond_order": 0, "charge": 1.07}, {"atoms": "Si2–O1", "group": "OH", "length_ang": 1.651, "bond_order": 0.73, "charge": -0.95, "hydrogen_bonds_accepted": 0}, {"atoms": "Si2–O3", "group": "OH", "length_ang": 1.677, "bond_order": 0.64, "charge": -0.88, "hydrogen_bonds_accepted": 0}, {"atoms": "Si2–O4", "group": "OH", "length_ang": 1.66, "bond_order": 0.71, "charge": -0.93, "hydrogen_bonds_accepted": 0}, {"atoms": "Si2–O7", "group": "O", "length_ang": 1.58, "bond_order": 0.97, "charge": -1.09, "hydrogen_bonds_accepted": 2}]}], "barrier": {"at_25_C_kJ_per_mol": {"ωB97M-V": 45.0, "PBE0-D3(BJ)": 53.4, "r²SCAN-D4": 52.3, "LC-ωPBE-D3(BJ)": 52.2, "CCSD(T)": 51.6, "ωB97M-V in C-PCM": 46.9}, "range_over_the_methods_kJ_per_mol": 8.4, "that_range_as_percent_of_ωB97M-V's_barrier": 19, "by_ωB97M-V_it_runs": "from the reactants' complex to saddle 1", "its_parts_by_ωB97M-V_kJ_per_mol": {"energy_in_a_vacuum": 18.9, "the_continuum": 19.0, "zero_point_energy": -0.8, "thermal_enthalpy": -4.2, "minus_T_times_entropy": 12.0}, "the_same_rise_by_the_structures'_B3LYP-D4_kJ_per_mol": 63.8}, "rates": [{"celsius": 25, "barrier_by_ωB97M-V_kJ_per_mol": 45.0, "log10_of_the_rate_per_second_with_1_mol_per_L_of_etchant": {"ωB97M-V": 4.9, "PBE0-D3(BJ)": 3.4, "r²SCAN-D4": 3.6, "LC-ωPBE-D3(BJ)": 3.6, "CCSD(T)": 3.7, "ωB97M-V in C-PCM": 4.6}, "log10_of_the_dilute_rate_constant_from_the_separate_reactants_by_ωB97M-V_L_per_mol_s": 8.3}, {"celsius": 80, "barrier_by_ωB97M-V_kJ_per_mol": 46.6, "log10_of_the_rate_per_second_with_1_mol_per_L_of_etchant": {"ωB97M-V": 6.0, "PBE0-D3(BJ)": 4.7, "r²SCAN-D4": 5.0, "LC-ωPBE-D3(BJ)": 5.0, "CCSD(T)": 5.0, "ωB97M-V in C-PCM": 5.7}}], "net_reaction": {"about": "That bond's reaction with the neutral reagent, between separate molecules in the continuum with no explicit water, each at 1 mol/L but for water, which is pure. Against eight measured equilibria, ωB97M-V's net reactions are 28 kJ/mol (109%) too favourable for the four in which HF replaces a borate's OH, and 6 (47%) off on average for the rest.", "smiles": "O + O[Si](O)(O)[SiH2]F >> F[SiH3] + O[Si](O)(O)O", "free_energy_at_25_C_kJ_per_mol": {"ωB97M-V": -137.6, "PBE0-D3(BJ)": -117.8, "r²SCAN-D4": -132.2, "LC-ωPBE-D3(BJ)": -123.5, "CCSD(T)": -134.9, "ωB97M-V in C-PCM": -141.1}, "energy_without_thermal_terms_by_ωB97M-V_kJ_per_mol": -124.1}, "starts_in_the_search": 8815, "series": ["Si(OH)₃ bound to a substituted Si, in which what changes is the group that leaves", "Si(OH)₃–SiH₂F with each etchant"], "structures_ang": {"the separate cluster": ["O 0.742 -1.459 -1.174", "Si 0.219 -0.601 0.128", "O -0.886 -1.644 0.756", "O 1.424 -0.220 1.176", "Si -0.684 1.492 -0.430", "F -1.944 1.254 -1.452", "H 1.444 -1.086 -1.727", "H -1.352 -1.399 1.570", "H 1.987 -0.911 1.560", "H -1.230 2.214 0.743", "H 0.280 2.358 -1.150"], "the reactants' complex": ["O 0.106 0.588 -2.255", "Si 0.185 0.677 -0.602", "O 1.231 1.945 -0.385", "O 0.594 -0.677 0.133", "Si -1.927 1.267 0.249", "F -2.523 2.660 -0.414", "O 1.561 -0.496 2.558", "O -1.150 -1.703 -3.099", "O -0.362 -2.926 -0.798", "O 1.954 2.183 2.254", "H -0.373 -0.198 -2.617", "H 1.502 2.110 0.553", "H 2.397 -0.984 2.579", "H -2.983 0.249 -0.013", "H -1.927 1.525 1.717", "H 1.203 -0.614 1.618", "H -0.921 -2.243 -2.298", "H -2.116 -1.626 -3.085", "H 0.385 -3.525 -0.942", "H 0.040 -2.081 -0.411", "H 1.837 1.222 2.475", "H 1.286 2.647 2.782"], "saddle 1": ["O 0.500 -1.651 -0.486", "Si -0.428 -1.371 0.844", "O 0.412 -0.926 2.211", "O -0.900 -2.930 1.256", "Si -2.494 -0.370 0.467", "F -2.706 0.928 1.459", "O -0.004 1.017 0.366", "O 2.563 1.415 0.341", "O 1.960 0.116 -2.052", "O -0.317 1.710 -2.102", "H 0.976 -0.937 -0.971", "H 0.738 -0.015 2.125", "H -0.197 -3.584 1.389", "H -3.676 -1.222 0.782", "H -2.661 0.126 -0.921", "H -0.461 1.609 0.980", "H 1.556 1.282 0.426", "H 2.956 0.812 0.990", "H 2.373 0.577 -1.286", "H 1.190 0.691 -2.270", "H -0.271 1.460 -1.110", "H -1.108 1.264 -2.439"], "intermediate 1": ["O 1.364 -0.743 -1.197", "Si 0.532 0.657 -0.709", "O -1.169 0.631 -0.732", "O 0.673 1.299 -2.354", "Si 1.576 2.434 0.408", "F 2.084 3.710 -0.524", "O 0.452 -0.009 0.967", "O -2.445 -1.692 0.056", "O -1.534 -0.834 2.569", "O -0.102 -3.095 -0.703", "H 1.642 -0.704 -2.124", "H -1.525 0.986 -1.559", "H 0.459 2.239 -2.438", "H 0.698 3.074 1.429", "H 2.811 2.003 1.125", "H 1.240 -0.518 1.207", "H -2.054 -0.863 -0.309", "H -2.288 -1.578 1.018", "H -0.779 -0.510 2.003", "H -1.135 -1.474 3.177", "H 0.460 -2.309 -0.880", "H -0.960 -2.702 -0.428"], "saddle 2": ["O 0.446 0.966 -0.708", "Si 0.522 0.509 0.869", "O -0.867 -0.088 1.586", "O 1.323 -0.975 0.674", "Si -0.835 3.101 0.729", "F -1.522 4.204 1.840", "O 1.092 -0.709 -2.768", "O -2.119 -2.212 0.179", "O 0.364 -2.767 -1.109", "O 1.628 1.221 1.885", "H 0.727 0.336 -1.423", "H -1.492 0.615 1.825", "H 1.579 -1.418 1.496", "H -1.994 2.999 -0.253", "H 0.024 4.071 -0.068", "H 0.817 -1.560 -2.351", "H -1.347 -2.538 -0.328", "H -1.745 -1.472 0.704", "H 0.776 -2.204 -0.403", "H 0.823 -3.620 -1.073", "H 0.456 -0.559 -3.485", "H 1.345 2.099 2.183"], "intermediate 2": ["O -0.814 -1.083 0.168", "Si 0.542 -1.650 -0.569", "O 0.250 -2.855 -1.645", "O 1.468 -2.382 0.556", "Si -2.556 0.972 -1.651", "F -1.542 2.386 -1.709", "O 1.295 -0.431 -1.357", "O -0.016 0.816 2.029", "O 2.141 -0.787 2.649", "O 0.833 2.038 -0.354", "H -1.434 -0.502 -0.407", "H -0.177 -2.622 -2.482", "H 1.760 -1.834 1.331", "H -3.864 1.682 -1.306", "H -2.832 0.865 -3.150", "H 1.166 0.492 -1.007", "H -0.468 0.130 1.483", "H -0.674 1.132 2.666", "H 2.959 -0.297 2.476", "H 1.418 -0.122 2.557", "H 0.005 2.266 -0.826", "H 0.539 1.786 0.548"], "saddle 3": ["O -0.808 -1.010 0.144", "Si 0.517 -1.609 -0.575", "O 0.218 -2.814 -1.662", "O 1.488 -2.369 0.507", "Si -2.477 0.908 -1.562", "F -1.528 2.324 -1.719", "O 1.310 -0.415 -1.387", "O -0.033 0.817 1.975", "O 2.075 -0.808 2.681", "O 0.899 2.092 -0.340", "H -1.507 -0.309 -0.529", "H -0.274 -2.576 -2.462", "H 1.750 -1.845 1.305", "H -3.787 1.526 -1.123", "H -2.795 0.651 -3.019", "H 1.205 0.505 -1.033", "H -0.449 0.132 1.384", "H -0.728 1.116 2.580", "H 2.902 -0.317 2.556", "H 1.359 -0.139 2.560", "H 0.086 2.325 -0.828", "H 0.576 1.814 0.546"], "the products' complex": ["O -1.308 -2.016 0.029", "Si -1.575 -0.409 0.294", "O -1.328 0.435 -1.133", "O -3.216 -0.280 0.507", "Si 0.963 1.010 -1.940", "F 2.472 1.417 -2.506", "O -0.672 0.230 1.423", "O -0.554 2.853 1.704", "O 1.309 -2.793 0.327", "O 1.803 -0.517 1.723", "H -0.373 -2.329 0.108", "H -1.858 0.160 -1.897", "H -3.602 -0.787 1.236", "H 0.115 1.242 -3.124", "H 0.785 1.957 -0.828", "H -0.074 3.166 0.923", "H 1.147 -0.401 -1.560", "H -0.606 1.857 1.580", "H 1.754 -2.751 -0.533", "H 1.610 -1.980 0.811", "H 2.358 0.121 1.251", "H 0.851 -0.187 1.604"]}, "run_times": ["search by a learned potential (OrbMol-v2) plus a model of solvation, 3 runs (11 to 22 atoms): 45 to 1,047 s each on 16 vCPUs (AMD EPYC).", "convergence of saddles, with the descents to their ends, by B3LYP-D4 in C-PCM water, in PySCF, 3 runs (22 atoms): 467 to 944 s each on 8 vCPUs (AMD EPYC).", "relaxation of the lowest candidates by B3LYP-D4 in C-PCM water, in PySCF, 4 runs (22 atoms): 259 to 337 s each on 8 vCPUs (AMD EPYC, Intel Xeon).", "vibrations by B3LYP-D4 in C-PCM water, in PySCF, 7 runs (22 atoms): 391 to 618 s each on 16 vCPUs (AMD EPYC, Intel Xeon).", "relaxation of the lowest candidates by B3LYP-D4 in C-PCM water, in PySCF, 5 runs (3 to 11 atoms): 16 to 146 s each on 4 vCPUs (AMD EPYC).", "vibrations by B3LYP-D4 in C-PCM water, in PySCF, 5 runs (3 to 11 atoms): 7 to 177 s each on 4 vCPUs (AMD EPYC).", "search by a learned potential (OrbMol-v2) plus a model of solvation, 3 runs (3 to 9 atoms): 10 to 208 s each on 4 vCPUs (AMD EPYC).", "def2-TZVPD single points in PySCF, in four functionals in SMD water, and in ωB97M-V also in C-PCM and a vacuum, 12 runs (3 to 22 atoms): 18 to 821 s each on 4 vCPUs (AMD EPYC, Intel Xeon)."]}